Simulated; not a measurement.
{"formula": "Sb4Se3", "space_group": "R-3m", "property": "surface energy and work function", "of": {"face": "(0 0 0 1)", "terminations": ["Se, with Sb at 1.51 Å beneath it as cut", "Sb, with Sb at 1.59 Å beneath it as cut"]}, "method": {"name": "r²SCAN+rVV10 on a slab", "program": "dft", "known_error": "In our r²SCAN tests, work functions were 0.2 eV too low on average and up to 0.7 (37 faces of 16 crystals), and five elements' mean surface energies within 21% of measurement; compounds' are untested."}, "notes": ["The surface stress is rough: in our test on one face of a metal, it went from 0.8 to 1.9 N/m with the mesh and the thickness.", "Layers, chains or molecules can stay where the learned potential left them, with forces under the limit, so the outer atoms' moves are unsure.", "The cut breaks no bond between nearest neighbours.", "The slab's two sides differ, so its energy and stress are their means, and any pair of numbers is in the order of the terminations.", "The slab is bare and stoichiometric. A learned potential (PET-OMat) chose its cut and starting positions, from which r²SCAN+rVV10 relaxed it, with its middle held. A reconstruction may have been missed, and no other thickness was tried.", "The values leave out spin–orbit coupling."], "caution": "Some of these results are doubtful; see the notes after them.", "structure": {"cell": {"a": 4.119, "c": 40.618}, "sites": [["Sb", "6c", 0, 0, 0.147], ["Sb", "6c", 0, 0, 0.2885], ["Se", "3a", 0, 0, 0], ["Se", "6c", 0, 0, 0.4153]], "relaxed_in": "r²SCAN+rVV10", "starting_structure": "a calculated one from the Alexandria database", "slab": {"atoms": 7, "thickness_A": 13.5, "surface_cell": {"a": 4.12, "b": 4.12, "gamma": 120.0}}}, "values": {"mean_surface_energy_J_per_m2": 0.19, "cleavage_energy_meV_per_A2": 23.9, "work_function_eV": null, "mean_tensile_surface_stress_averaged_over_directions_N_per_m": 0.6, "outer_atoms_move_out_from_slab_middle_A": [{"Se": 0.0}, {"Sb": 0.01}]}, "ground_state": {"method": "r²SCAN+rVV10", "program": "dft", "energy_above_hull_meV_per_atom": 21, "magnetic_order": "none"}, "notes_on_the_results": {"notes": ["The crystal has next to no gap, but the slab has one of 0.39 eV, and its Fermi level is taken at the middle of that. So its levels are unreliable, and aren't given as values.", "The remaining notes are on the crystal's structure and ground state.", "The ground state's bands, in r²SCAN+rVV10, touch or overlap only slightly, and that functional can close a real gap."]}, "run_times": {"this_property": ["The learned potential PET-OMat, first guess at the structure, which DFT may not use (7 atoms): 12 s on 4 vCPUs (Intel Xeon).", "The learned potential PET-OMat, screening and relaxations of candidate slabs (at most 128 atoms, 15 faces): 3.2 min on 16 vCPUs (Intel Xeon).", "r²SCAN+rVV10 relaxation in a fixed cell (7 atoms, 81 k-points, cell with vacuum, 4 steps): 9 s on 16 vCPUs (AMD EPYC).", "r²SCAN+rVV10 single point (7 atoms, 196 k-points, cell with vacuum): 16 s on 4 vCPUs (AMD EPYC).", "r²SCAN+rVV10 single point (7 atoms, 980 k-points): 14 s on 16 vCPUs (AMD EPYC).", "r²SCAN+rVV10 single point with band energies (7 atoms, 196 k-points, bands at 16 k-points, cell with vacuum): 25 s on 4 vCPUs (AMD EPYC).", "Together these used 62 vCPU-minutes."]}}